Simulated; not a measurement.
{"formula": "Bi2O2(TeO3)", "space_group": "Aem2", "property": "point defect", "of": {"defect": "Sb on Te's site"}, "method": {"name": "r²SCAN+rVV10 supercell at one k-point, searched from several starting structures in PBEsol, corrected for its size, and set against HSE06's band edges", "program": "VASP 6.6.1, with our DFT code for the band edges and the permittivity, and pydefect 0.10.1 for the correction", "known_error": "Twenty donors' levels were 0.15 eV from measured ones on average, but the seven deeper than 0.1 eV were 0.4 off and the worst 1.4; formation energies were 0.5 eV off for Schottky and Frenkel pairs, nearly all in halides, and a like calculation of neutral oxygen vacancies was 0.8 eV off."}, "notes": ["Charges from +1 to −1 were calculated, in a supercell of 96 atoms whose images lie 11.5 Å apart. There, at one mean-value k-point, away from Γ, VASP relaxed eight defect structures with PBEsol, and then, with r²SCAN+rVV10, the best at each charge that the defect held. A relaxation stops, often at its first step in the second functional, once it is predicted to gain under 4 meV more in the first or 8 meV in the second, and that gain is counted. One that runs out of steps may have up to 50 meV left. The size correction (after Kumagai and Oba) uses a static permittivity of 17 to 51 by axis.", "Only the nearest neighbours are listed, so longer bonds may be left out. In such a compound of Bi, HSE06's gap may be too wide as well as too narrow, and the levels' depths err with it. The edges' error also passes into the formation energies of charged states, and of those with a shallow or localised carrier.", "The remaining notes are on the crystal's structure and ground state.", "Without spin–orbit coupling, a wide gap in r²SCAN+rVV10 of an oxide of Bi is typically within about 10% of the measured edge of absorption."], "values": {"host_band_gap_eV": 3.14, "stable_charges": [1, -1], "transition_levels": [{"charges": "+1/-1", "above_valence_band_eV": 1.03, "below_conduction_band_eV": 2.11}], "formation_energy_with_fermi_level_at_valence_band_top_eV": {"+1": 0.69, "-1": 2.75}, "formation_energy_with_fermi_level_in_mid_gap_eV": 1.18, "growth_for_these_energies": {"favours_the_defect": "most", "chemical_potentials_from_elements_at_0_K_eV": {"Sb": -1.53, "Te": -0.1}, "in_equilibrium_with": ["solid Bi₂O₂Te from the Materials Project", "solid BiSbO₄ from the Materials Project", "solid Bi₃SbO₇ from the Materials Project"]}}, "structure": {"cell": {"a": 11.542, "b": 16.442, "c": 5.497}, "sites": [["Bi", "4c", 0.1208, 0.25, 0], ["Bi", "4c", 0.3763, 0.25, 0.4822], ["Bi", "8d", 0.1088, 0.085, 0.4682], ["Te", "8d", 0.3685, 0.0797, 0.9602], ["O", "4a", 0, 0, 0.2671], ["O", "4c", 0.2095, 0.25, 0.3492], ["O", "8d", 0.0186, 0.1606, 0.1884], ["O", "8d", 0.2349, 0.0454, 0.1216], ["O", "8d", 0.2965, 0.1593, 0.7682], ["O", "8d", 0.4336, 0.1449, 0.2061]], "relaxed_in": "r²SCAN+rVV10", "starting_structure": "a measured one from the Crystallography Open Database"}, "ground_state": {"method": "r²SCAN+rVV10", "program": "our DFT code", "energy_above_hull_meV_per_atom": 0, "magnetic_order": "none"}, "notes_on_the_results": {"notes": ["Aligned by the mean electrostatic potential, HSE06's valence-band top lies 0.45 eV below r²SCAN+rVV10's, and its conduction-band bottom 0.23 eV above r²SCAN+rVV10's, whose gap is 2.47 eV with the supercell's settings. These values leave out spin–orbit coupling, which narrows the ground state's gap by 0.07 eV. Unless it is said below, a deep level stays put while those edges move, so its depth changes by that edge's shift.", "The level (+1/−1) takes more than one electron at once (negative U), and there the charge 0 lies 0.23 eV higher with its hole self-trapped (and its self-interaction taken out).", "At a charge of −1, it has 3 O at 1.95 to 1.98 Å, where Te had 3 O at 1.87 Å. At a charge of +1, it has 4 O at 1.87 to 1.97 Å, where Te had 3 O at 1.87 Å, and lies 0.5 Å off the site, and one O atom has moved 1.6 Å off its site.", "The following capture's numbers are only for information, and aren't settled, since one of its two states is never stable. At a charge of 0 the defect can capture an electron from the conduction-band bottom, which frees 2.35 eV. The atoms then move, by 4.2 amu^½ Å in mass-weighted distance, and give 0.82 eV to phonons, so the emission peaks at 1.52 eV. Of that relaxation, 0.27 eV is the correction for the cell's size, mostly for the ions' polarisation beyond it. The motion and its forces are only those within the cell. By the forces that set off that motion, the phonons' mean energy is 53 meV, and so the Huang–Rhys factor is 16. That makes the band 0.49 eV wide at half its height in the cold, and 0.56 eV at 300 K. The two states' parabolas cross 0.70 eV up, which is the classical barrier to capture without light. Any error in HSE06's gap passes into these energies. This capture is at the level (0/−1), 0.79 eV above the valence-band top and 2.35 eV below the conduction-band bottom. That isn't among the levels above, since the state at a charge of 0 misses being stable by 0.23 eV where it comes nearest. In that state the hole traps itself. 27% of its orbital is on one Sb, with 48% in all on four O nearby. The Sb's 3 bonds to O, of 1.95 to 1.98 Å, shorten by 0.05 Å. Farther out, one O at 3.04 Å moves most, by 0.37 Å inwards.", "With the Fermi level at the valence-band top, the formation energy is 1.95 eV at a charge of 0. By these runs that charge is never stable.", "O₂ is taken as no richer than at 1000 K and 1 bar, and all else is at 0 K. With the Fermi level less than 0.39 eV below the conduction-band bottom its energy is below zero, so it would form until it had pushed the Fermi level back."]}, "run_times": {"this_property": ["Our DFT code, r²SCAN single point (32 atoms, 24 k-points): 40 s on 4 vCPUs (Intel Xeon 6975P-C).", "Our DFT code, r²SCAN single point (32 atoms, 96 k-points): 19 s on 16 vCPUs (AMD EPYC).", "Our DFT code, r²SCAN single point with band energies, 3 runs (32 atoms): from 35 s (48 k-points, bands at 4 k-points) to 1.9 min (24 k-points, bands at 28 k-points) on 4 vCPUs, summing to 3.4 min.", "Our DFT code, HSE06 single point with band energies (32 atoms, 24 k-points, bands at 1 k-point): 2.4 min on 32 vCPUs (AMD EPYC).", "Our DFT code, r²SCAN DFPT Γ-point phonons, permittivity and Born charges with their ground state (32 atoms, 45 k-points, further k-points of its own for the field's response): 11 s on one H100 GPU.", "Our DFT code, r²SCAN DFPT Γ-point phonons with their ground state (32 atoms, 120 k-points): 6.2 min on 16 vCPUs (AMD EPYC).", "pydefect, finite-size charge corrections, 12 runs: 2 to 4 s each on 4 vCPUs (AMD EPYC), summing to 35 s.", "Its runs, timed or not, include those on the perfect crystal, and any on an element, but not those behind its hull of competing phases."]}}